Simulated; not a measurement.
{"formula": "YScIrZn", "space_group": "F-43m", "property": "plasma frequency and Fermi velocity", "method": {"name": "r²SCAN", "program": "The DFT code and BoltzTraP2 26.3.1", "known_error": "In our tests on 28 metals, its plasma frequencies missed the measured ones by 13% in the median and were mostly too high, most of all in the magnets Fe and FeSn, at 1.7 and 2.6 times the measured."}, "notes": ["BoltzTraP2 interpolated the bands from 220 irreducible k-points. The sums over the Fermi surface are at 300 K, without spin–orbit coupling. The plasma frequency is Drude's, unscreened. All electrons are taken to have one mean free path λ, which isn't calculated. Correlations that make electrons heavier are left out."], "structure": {"cell": {"a": 6.745}, "sites": [["Y", "4a", 0, 0, 0], ["Sc", "4b", 0.5, 0.5, 0.5], ["Ir", "4c", 0.25, 0.25, 0.25], ["Zn", "4d", 0.75, 0.75, 0.75]], "relaxed_in": "r²SCAN", "starting_structure": "a calculated one from the Alexandria database"}, "values": {"plasma_frequency_eV": 5.06, "rms_fermi_velocity_1e5_m_per_s": 5.91, "resistivity_times_mean_free_path_1e-16_ohm_m2": 11.6}, "ground_state": {"method": "r²SCAN", "program": "dft", "energy_above_hull_meV_per_atom": 85, "magnetic_order": "none"}, "notes_on_the_results": {"notes": ["On their own k-mesh, these sums have 0.54 states per eV and atom at the Fermi level."]}, "run_times": {"this_property": ["r²SCAN single point with band energies, 5 runs (4 atoms, 8×8×8 k-mesh): from 9 s (bands at 45 k-points) to 20 s (bands at 320 k-points) on 4 vCPUs (AMD EPYC), summing to 75 s.", "BoltzTraP2, band interpolation and Boltzmann transport, 3 runs (4 atoms, 3 bands): from 7 s (45 irreducible k-points) to 9 s (104 irreducible k-points) on 4 vCPUs (AMD EPYC), summing to 24 s.", "Together these used 6.6 vCPU-minutes."]}}